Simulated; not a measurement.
{"formula": "KAgSn2Cl6", "space_group": "P1", "property": "relaxed structure and formation energy", "method": {"name": "r²SCAN+rVV10", "program": "dft"}, "notes": ["DFT took every step of the relaxation. No distortion of lower symmetry was looked for, except any that an order of spins or orbitals brings, so the crystal may be unstable against one.", "The values with spin–orbit coupling rest on a further run, with no atom moved. All the others leave it out.", "The hull is built from a list of measured and predicted phases of these elements, in the same method. Most of those were relaxed by a learned potential and then loosely by DFT, which in a few left the potential's cell as it was.", "In our tests the cohesive energies of 22 transition metals missed by 0.4 eV per atom on average, and a compound carries its elements' errors in proportion.", "A label such as Sn1 counts that element's sites, in the structure's order.", "The formation energy is relative to bcc K, fcc Ag, grey Sn and Cl₂ molecules.", "Our list of phases has no other structure of this formula, so none was compared.", "r²SCAN+rVV10 puts Cu's and Ag's filled d levels too high, so such a compound's gap is typically 1 to 2 eV too narrow, and can close."], "caution": "Some of these results are doubtful; see the notes after them.", "structure": {"cell": {"a": 6.336, "b": 8.142, "c": 6.573, "alpha": 91.6, "beta": 109.6, "gamma": 117.46}, "sites": [["K", "1a", 0, 0, 0], ["Ag", "1a", 0.0768, 0.5093, 0.5968], ["Sn", "1a", 0.4852, 0.2328, 0.6686], ["Sn", "1a", 0.4738, 0.702, 0.2488], ["Cl", "1a", 0.1861, 0.786, 0.3762], ["Cl", "1a", 0.4057, 0.8831, 0.9488], ["Cl", "1a", 0.5785, 0.575, 0.7708], ["Cl", "1a", 0.5709, 0.3189, 0.3217], ["Cl", "1a", 1.0578, 0.4049, 0.9869], ["Cl", "1a", 0.9989, 0.1332, 0.4912]], "relaxed_in": "r²SCAN+rVV10", "before_relaxation": {"source": "a calculated one from the Alexandria database", "space_group": "P1", "cell": {"a": 7.472, "b": 7.54, "c": 7.806, "alpha": 90.57, "beta": 118.28, "gamma": 119.69}, "sites": [["K", "1a", 0, 0, 0], ["Ag", "1a", 0.012, 0.5077, 0.5099], ["Sn", "1a", 0.4085, 0.2044, 0.611], ["Sn", "1a", 0.4096, 0.7034, 0.1156], ["Cl", "1a", 0.2174, 0.8167, 0.363], ["Cl", "1a", 0.2703, 0.9025, 0.8606], ["Cl", "1a", 0.5007, 0.5882, 0.8595], ["Cl", "1a", 0.5517, 0.3987, 0.369], ["Cl", "1a", 0.9552, 0.363, 0.8667], ["Cl", "1a", 0.9688, 0.1513, 0.3689]]}}, "values": {"formation_energy_eV_per_atom": -1.3, "energy_above_hull_meV_per_atom": 55, "cohesive_energy_eV_per_atom": 3.19, "band_gap_eV": 3.23, "gap_is_direct": false, "least_direct_gap_eV": 3.25, "density_g_per_cm3": 3.58, "volume_Å3_per_atom": 27.66, "magnetic_order": "none", "formation_energy_with_spin_orbit_eV_per_atom": -1.294, "band_gap_with_spin_orbit_eV": 3.13, "least_direct_gap_with_spin_orbit_eV": 3.18, "dimensions_of_bonding": 3, "is_polar": true, "nearest_neighbours_Å": {"Sn–Cl": 2.54, "Ag–Cl": 2.66, "K–Cl": 3.14}, "neighbours": {"K": "8 Cl at 3.14 to 3.54 Å", "Ag": "6 Cl at 2.66 to 3.08 Å", "Sn1": "4 Cl (3 at 2.56 to 2.60 and 1 at 3.09 Å) [SnCl₄, all to one side, with angles of 83 to 164°; 2 more Cl at 3.37 Å]", "Sn2": "3 Cl (1 at 2.54, 1 at 2.57 and 1 at 2.58 Å) [SnCl₃ trigonal pyramid]", "Cl1, Cl3 and Cl4": "1 Sn at 2.56 to 2.58 Å, 1 Ag at 2.66 to 2.77 Å (Sn–Cl–Ag 86 to 99°) and 1 K at 3.14 to 3.27 Å", "Cl2 and Cl6": "1 Sn at 2.54 to 2.60 Å, 1 Ag at 2.89 to 3.08 Å and 2 K at 3.23 to 3.54 Å", "Cl5": "2 Sn at 2.57 and 3.09 Å, 1 Ag at 2.75 Å and 1 K at 3.15 Å"}, "shortest_distances_of_other_pairs_Å": {"Ag–Sn": 3.58}, "lowest_mixture_of_other_formulas": [{"formula": "SnCl2", "space_group": "Pnma", "share_of_atoms": 0.45, "formation_energy_eV_per_atom": -1.218, "structure_is_from": "the Materials Project"}, {"formula": "K2SnCl6", "space_group": "P2_1/c", "share_of_atoms": 0.45, "formation_energy_eV_per_atom": -1.794, "structure_is_from": "the Materials Project"}, {"formula": "Ag", "share_of_atoms": 0.1}], "energy_above_that_mixture_meV_per_atom": 55}, "notes_on_the_results": {"notes": ["The crystal's relaxation moved far from the starting structure.", "Through its 6 Cl, Ag shares edges with 3 Sn, and a corner with 1 Sn. Through its 4 Cl, Sn1 shares edges with 2 Ag, and a corner with 1 Sn (Sn–Cl–Sn 147°). Through its 3 Cl, Sn2 shares an edge with 1 Ag, and corners with 1 Ag and 1 Sn (Sn–Cl–Sn 147°). That count leaves out K.", "No moments survive from a start with parallel spins.", "The band gap is indirect, from the zone-boundary point k = (−0.5, 0.5, 0.5) to a point near k = (−0.46, 0.35, 0.58). At their nearest, the two edges' k-points lie 0.14 Å⁻¹ apart. The least direct gap lies at the zone-boundary point k = (−0.5, 0.5, 0.5). Here k is in the reciprocal axes of the conventional cell."], "on_the_method": {"known_error": "On compounds with a large volume per atom in our tests, it missed measured formation enthalpies by 0.06 eV per atom and volumes by 1.7% on average. Its competing phases and elements may have used any of our builds. Put on one zero, their energies agreed within 0.13 meV per atom in nine of ten, but about one magnetic run in fifty ended in another state."}}, "run_times": {"relaxation_and_ground_state": ["The learned potential PET-MAD, first guess at the structure, which DFT may not use (10 atoms): 13 s on 4 vCPUs (Intel Xeon).", "r²SCAN+rVV10 single point, 3 runs (10 atoms, 3×3×3 k-mesh): from 15 s to 53 s (spin-polarised) on 4 vCPUs (Intel Xeon), summing to 92 s.", "r²SCAN+rVV10 single point, 2 runs (10 atoms, 144 k-points): 6 to 17 s each on 16 vCPUs.", "r²SCAN+rVV10 relaxation, 6 runs (10 atoms): from 8 s (3×3×3 k-mesh, 7 steps) to 45 s (36 k-points, 15 steps) on 16 vCPUs, summing to 1.9 min.", "r²SCAN+rVV10 single point with band energies, 2 runs (10 atoms, 36 k-points): 5 s (bands at 46 k-points) and 16 s (bands at 155 k-points) on 16 vCPUs.", "r²SCAN+rVV10 single point with band energies (10 atoms, 36 k-points, bands at 30 k-points): 29 s on 4 vCPUs (Intel Xeon).", "r²SCAN+rVV10+SOC single point with band energies (10 atoms, 3×3×3 k-mesh, bands at 15 k-points): 7 s on 16 vCPUs (AMD EPYC).", "Together these used 52 vCPU-minutes."]}}